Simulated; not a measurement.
{"formula": "K3Ac2PuS6", "space_group": "C2/m", "property": "effective masses", "method": {"name": "r²SCAN+rVV10 without spin–orbit coupling or phonons, as the bare bands' conductivity masses, averaged over each edge's carriers at 300 K", "program": "The DFT code and BoltzTraP2 26.3.1"}, "notes": ["A carrier's mass is the harmonic mean over directions.", "The distance to the next band is the least at one k-point, among the states within 0.1 eV of the edge.", "A density-of-states mass is that of one band with both spins which would hold as many carriers.", "The moments are held in their order, which a real crystal may have lost at 300 K. Another order, even of nearly the same energy, can halve or double a heavy mass.", "Values are capped at 50 mₑ. A heavier mass is only rough, and the interpolation's noise can make it far too light.", "In reality an actinide's 5f bands are much changed by spin–orbit coupling and by correlation, which are left out, so the figures for any edge that is made of them are only a rough guide.", "Coordinates of k are in the reciprocal axes of the conventional cell.", "The remaining notes are on the crystal's structure and ground state.", "A partly filled 5f shell has several states in r²SCAN, and a calculation can end in one that is up to 0.1 eV per atom above the lowest, with another gap and another ranking of the magnetic orders.", "r²SCAN puts the filled 5f levels of plutonium too high and the empty ones too low, so the real gap may be much wider than r²SCAN's.", "With spin–orbit coupling a gap in r²SCAN+rVV10 is usually too narrow, so it needn't be nearer the real one than the gap without.", "r²SCAN+rVV10 can choose the wrong magnetic order, or give one to a crystal that really has none."], "caution": "Some of these results are doubtful; see the notes after them.", "values": {"electron_mass_mₑ": 29, "electron_masses_by_direction_mₑ": {"at 16° from the normal to the bc plane": 15, "along b": "over 50", "at 16° from c": "over 50"}, "electron_density_of_states_mass_mₑ": 11, "effective_density_of_conduction_states_at_300_K_per_cm3": 9.1e+20, "conduction_bottom_at": "near k = (0.4, 0, 0.09)", "distance_to_the_next_conduction_band_of_its_spin_eV": 0.07, "distance_to_the_conduction_bottom_of_the_other_spin_eV": 0.7, "hole_mass_mₑ": "over 50", "hole_masses_by_direction_mₑ": {"along a": "over 50", "along b": "over 50", "normal to the ab plane": "over 50"}, "hole_density_of_states_mass_mₑ": 17, "effective_density_of_valence_states_at_300_K_per_cm3": 1.7e+21, "valence_top_at": "zone-boundary point k = (0, 1, 0)", "distance_to_the_next_valence_band_of_its_spin_eV": 0.0, "distance_to_the_valence_top_of_the_other_spin_eV": 1.51}, "structure": {"cell": {"a": 7.473, "b": 12.994, "c": 7.688, "beta": 109}, "sites": [["K", "2a", 0, 0, 0], ["K", "4g", 0, 0.3334, 0], ["Ac", "4h", 0, 0.1667, 0.5], ["Pu", "2d", 0, 0.5, 0.5], ["S", "4i", 0.2524, 0, 0.7133], ["S", "8j", 0.2307, 0.3402, 0.7145]], "relaxed_in": "r²SCAN+rVV10", "starting_structure": "a calculated one from the Alexandria database"}, "ground_state": {"method": "r²SCAN+rVV10", "program": "dft", "energy_above_hull_meV_per_atom": 9, "magnetic_order": "ferromagnetic", "kind_of_order_is_decided_in_this_method": false}, "notes_on_the_results": {"notes": ["The conduction band comes within 0.02 eV of its bottom at the zone-boundary point k = (0, 1, 0.5) too.", "Electrons, whose edge lies at a point near k = (0.4, 0, 0.09): 15.3 mₑ at 16° from the normal to the bc plane, 54 along b and 56 at 16° from c, with a harmonic mean of 29.4. Their band comes within 0.02 eV of that edge at the zone-boundary point k = (0, 1, 0.5), where the gap counts as direct. Their density-of-states mass, that of one band with both spins which would hold as many carriers as all their valleys do, is 10.9 mₑ. At the edge's own wavevector, the next band of its spin lies 0.14 eV higher. Among the states within 0.1 eV of the edge, that vertical distance falls to about 0.07 eV. The other spin's edge lies about 0.70 eV higher.", "The valence band comes within 0.02 eV of its top at the zone-boundary point k = (0, 1, 0.5) too.", "Holes, whose edge lies at the zone-boundary point k = (0, 1, 0): 52 mₑ along a, 110 along b and 340 normal to the ab plane, with a harmonic mean of 97. Their band comes within 0.02 eV of that edge at the zone-boundary point k = (0, 1, 0.5), where the gap counts as direct. Their density-of-states mass, that of one band with both spins which would hold as many carriers as all their valleys do, is 16.7 mₑ. At the edge's own wavevector, the next band of its spin lies 0.11 eV lower. Among the states within 0.1 eV of the edge, that vertical distance falls to zero. The other spin's edge lies about 1.51 eV lower.", "HSE06 puts the conduction bottom at zone-boundary point k = (0.5, 0.5, −0.5), so the electrons' masses may differ from these.", "HSE06 puts the valence top at Γ, so the holes' masses may differ from these.", "The gap of these bands, 1.04 eV, is well under HSE06's, 2.84, so their edges may be other states than the real ones, or have other shapes.", "The remaining notes are on the crystal's structure and ground state.", "The ground state's moments on plutonium are the spins alone, without the orbital moments that spin–orbit coupling brings. The real moments on plutonium, and their order, may be quite different, or they may vanish.", "The magnetic order is undecided, since the lowest states are too close to rank with confidence. The spins lie 7.5 Å or more apart and hardly couple, so they would be paramagnetic at all but the lowest temperatures."], "on_the_method": {"known_error": "We have no test on magnets or on bands as narrow as its electrons' and holes', whose masses depend strongly on the functional, and whose real carriers often hop as small polarons."}}, "run_times": {"this_property": ["r²SCAN+rVV10 single point with band energies, 5 runs (12 atoms, 120 k-points, spin-polarised): from 45 s (bands at 73 k-points) to 3.5 min (bands at 320 k-points) on 16 vCPUs, summing to 9.5 min.", "BoltzTraP2, band interpolation and Boltzmann transport (12 atoms, 5 bands, 92 irreducible k-points): 4 s on 4 vCPUs (AMD EPYC).", "Together these used 2.5 vCPU-hours."]}}